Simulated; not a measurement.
{"formula": "CoCr2O4", "space_group": "Fd-3m", "property": "relaxed structure and ground state", "method": {"name": "PBE0", "program": "dft", "in_general": "The crystal is relaxed with density functional theory in a plane-wave PAW code, using PBE0, a hybrid functional with a quarter of exact exchange, with spin. DFT starts from a learned potential's guess (PET-MAD or PET-OMat) where that lies near the starting structure, and from the starting structure too where the guess goes far. A few collinear magnetic orders are tried wherever a moment survives, and the relaxation keeps the starting symmetry unless such an order lowers it. All this is at 0 K, for perfectly ordered crystals, without zero-point energy, spin–orbit coupling, a Hubbard U or long-range dispersion forces. Here r²SCAN relaxes each crystal first and searches its magnetic orders. PBE0 then relaxes it again on a coarser k-mesh, and its energy is corrected to the usual mesh by the change that r²SCAN shows between the two. In HSE06, where we tested it, that leaves an error of about 2 meV per atom in an insulator, and up to 20 in a metal. Where both functionals give a crystal no moments and a gap of over 0.15 eV, and r²SCAN shows that the coarser mesh displaces its structure, that is corrected in the same way.", "caveats": ["The hcp Co that was compared keeps the crystal's symmetry. In our tests in HSE06, a state of its d orbitals with lower symmetry lay up to 0.11 eV per atom below that, though still above fcc Co."]}, "notes": ["The hcp Co that was compared keeps the crystal's symmetry. In our tests in HSE06, a state of its d orbitals with lower symmetry lay up to 0.11 eV per atom below that, though still above fcc Co."], "structure": {"origin_choice": 2, "cell": {"a": 8.328}, "sites": [["Co", "8a", 0.125, 0.125, 0.125], ["Cr", "16d", 0.5, 0.5, 0.5], ["O", "32e", 0.2622, 0.2622, 0.2622]], "relaxed_in": "PBE0", "starting_structure": "a measured one from the Crystallography Open Database", "before_relaxation": {"space_group": "Fd-3m", "origin_choice": 2, "cell": {"a": 8.335}, "sites": [["Co", "8a", 0.125, 0.125, 0.125], ["Cr", "16d", 0.5, 0.5, 0.5], ["O", "32e", 0.261, 0.261, 0.261]]}}, "values": {"volume_Å3_per_atom": 10.32, "density_g_per_cm3": 5.22, "formation_energy_eV_per_atom": -2.207, "band_gap_eV": 4.68, "least_direct_gap_eV": 4.69, "magnetic_order": "ferrimagnetic", "net_spin_moment_μB_per_formula_unit": 3.0, "largest_atomic_spin_moment_μB": 2.5}, "measured": ["Measured at an unlisted temperature: a = 8.335 Å (Polyhedron, 1986; COD 9013147). The relaxed volume is 0.2% smaller. In the measured cell, the relaxed fractional coordinates put every atom within 0.02 Å of its measured place."], "notes_on_the_results": {"notes": ["Relaxed CoCr₂O₄: space group Fd-3m, 14 atoms in the primitive cell, 10.32 Å³ per atom, 5.22 g/cm³", "Neighbours: Co has 4 O at 1.98 Å [CoO₄ tetrahedron]. Cr has 6 O at 1.99 Å [CrO₆ octahedron, angles 84 to 96°]. O has 1 Co at 1.98 Å and 3 Cr at 1.99 Å. The shortest Cr–Cr distance is 2.94 Å, Co–Cr 3.45 Å and Co–Co 3.61 Å.", "Formation energy: −2.207 eV per atom, from ferromagnetic fcc Co (space group Fm-3m; PBE0 puts this form 130 meV per atom lower than hcp Co), antiferromagnetic bcc Cr (space group Im-3m) and O₂ molecules.", "Magnetism: ferrimagnetic, with a net moment of 3.00 μB per formula unit (μ₀M = 0.484 T). Spins are parallel out to 2.94 Å, and opposed in all of the Co–Cr pairs at 3.45 Å and in none of the Co–Co pairs at 3.61 Å. The moments within atomic spheres, whose radii are about 0.4 of each atom's shortest bond and so grow with it, are Co −2.50, Cr 2.46, O −0.03 μB. r²SCAN searched the magnetic orders from 11 collinear starts, and its best with opposed spins was then relaxed in PBE0, as were parallel spins. In PBE0 it lies 49 meV per Co or Cr atom below them. In r²SCAN itself, the best order with opposed spins lies 83 meV per Co or Cr atom below parallel spins.", "r²SCAN had relaxed the crystal to 10.26 Å³ per atom.", "Band gap (PBE0): 4.68 eV, indirect, from a point near k = (0.81, 0.33, 0.05) to a point near k = (0.9, 0, 0). At their nearest, the two edges' k-points lie 0.26 Å⁻¹ apart. Both edges belong to the majority spin. The least direct gap within one spin is 4.69 eV, at a point near k = (0.9, 0, 0). On this structure r²SCAN's gap is 1.70 eV, and its least direct gap within one spin is 1.72 eV. Here k is in the reciprocal axes of the conventional cell."]}, "run_times": {"this_calculation": ["r²SCAN single point, 17 runs: from 9 s (14 atoms, 4×4×4 k-mesh, light settings) to 39 s (14 atoms, 4×4×4 k-mesh, spin-polarised, light settings) on 4 vCPUs, summing to 4.8 min.", "r²SCAN single point (28 atoms, 32 k-points, spin-polarised, light settings): 17 s on 16 vCPUs (Intel Xeon).", "r²SCAN relaxation, 3 runs (14 atoms, 4×4×4 k-mesh, spin-polarised): from 45 s (5 steps) to 68 s (4 steps) on 4 vCPUs, summing to 2.6 min.", "PBE0 single point, 4 runs (14 atoms, 4×4×4 k-mesh, spin-polarised): 47 s to 2.5 min each on 16 vCPUs, summing to 5.4 min.", "PBEsol+U single point, 4 runs (14 atoms, 16 k-points, spin-polarised): 4 to 10 s each on 4 vCPUs, summing to 24 s.", "PBEsol+U search for the lowest filling of the orbitals, 2 runs (14 atoms, 16 k-points, spin-polarised, light settings): 10 to 21 s each on 4 vCPUs.", "PBE0 relaxation, 2 runs (14 atoms, 4×4×4 k-mesh, spin-polarised, 4 steps): 91 s to 3.5 min each on 16 vCPUs (AMD EPYC).", "r²SCAN single point with band energies (14 atoms, 7×7×7 k-mesh, bands at 34 k-points, spin-polarised): 9 s on 16 vCPUs (AMD EPYC).", "r²SCAN single point with band energies, 2 runs (14 atoms, 7×7×7 k-mesh, spin-polarised): 17 s (bands at 6 k-points) and 19 s (bands at 20 k-points) on 4 vCPUs (AMD EPYC).", "PBE0 single point with band energies (14 atoms, 4×4×4 k-mesh, bands at 3 k-points, spin-polarised): 46 s on 16 vCPUs (AMD EPYC).", "Together these used 3.7 vCPU-hours."]}}